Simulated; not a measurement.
{"formula": "FrTl4F5", "space_group": "C2/m", "property": "band gap", "method": {"name": "HSE06, without phonons or spin–orbit coupling, but for the values that name the coupling", "program": "dft", "known_error": "In our tests on ten halides of Tl or Pb, HSE06 without spin–orbit coupling missed the measured gap by 0.3 eV on average, either way."}, "notes": ["HSE06's band edges were sought on its k-mesh, at points where the ground state's bands lie at or near their edges, and where its own levels pointed to a narrower gap. So a place that symmetry doesn't fix is usually taken from those bands, and is only rough.", "The change that spin–orbit coupling makes to the gap is from HSE06 made self-consistent with it.", "In our tests on five halides of Tl or Pb, HSE06's gap with the coupling was 0.4 to 1.0 eV narrower than the measured one.", "Coordinates of k are in the reciprocal axes of the conventional cell.", "The remaining notes are on the crystal's structure and ground state.", "Nearly all the compounds of Fr from which the hull is built are copies of like elements' compounds, so a missing competing phase is likelier than usual."], "values": {"band_gap_eV": 4.03, "gap_type": "indirect", "valence_top_at": "zone-boundary point k = (0.5, 0.5, −0.5)", "conduction_bottom_at": "Γ", "least_direct_gap_eV": 4.07, "least_direct_gap_at": "near k = (0.03, 0, 0.29)", "band_gap_with_spin_orbit_eV": 3.87, "gap_type_with_spin_orbit": "indirect, but nearly direct", "least_direct_gap_with_spin_orbit_eV": 3.9}, "structure": {"cell": {"a": 13.44, "b": 4.014, "c": 9.852, "beta": 119.2}, "sites": [["Fr", "2a", 0, 0, 0], ["Tl", "4i", 0.1934, 0, 0.7937], ["Tl", "4i", 0.3948, 0, 0.585], ["F", "2c", 0, 0, 0.5], ["F", "4i", 0.2087, 0, 0.3319], ["F", "4i", 0.3718, 0, 0.0887]], "relaxed_in": "r²SCAN", "starting_structure": "a guess, made by putting other elements into another crystal's structure, with its cell estimated from like compounds, by learned potentials and a fit to DFT's volumes"}, "ground_state": {"method": "r²SCAN", "program": "dft", "energy_above_hull_meV_per_atom": 53, "band_gap_eV": 3.37, "band_gap_with_spin_orbit_eV": 3.2, "magnetic_order": "none"}, "run_times": {"this_property": ["HSE06 single point with band energies, 2 runs (10 atoms, 24 k-points): 6 s (bands at 3 k-points) and 16 s (bands at 2 k-points) on 16 vCPUs.", "HSE06+SOC single point with band energies (10 atoms, 24 k-points, bands at 3 k-points): 6.4 min on 32 vCPUs (Intel Xeon).", "Together these used 3.5 vCPU-hours."]}}